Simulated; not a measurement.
{"formula": "La6Mg5Al", "space_group": "Cmmm", "property": "relaxed structure and formation energy", "method": {"name": "r²SCAN", "program": "dft", "known_error": "On alloys and other crystals with few anions or none in our tests, it missed measured formation enthalpies by 0.05 eV per atom and volumes by 1.5% on average. Its competing phases and elements may have used any of our builds. Put on one zero, their energies agreed within 0.13 meV per atom in nine of ten, but about one magnetic run in fifty ended in another state."}, "notes": ["A learned potential took the relaxation's first steps, and DFT finished it. No distortion of lower symmetry was looked for, except any that an order of spins or orbitals brings, so the crystal may be unstable against one.", "The hull is built from a list of measured and predicted phases of these elements, in the same method. Most of those were relaxed by a learned potential and then loosely by DFT, which in a few left the potential's cell as it was.", "The states at the Fermi level are averaged over about 0.1 eV.", "A label such as La1 counts that element's sites, in the structure's order.", "The formation energy is relative to double hcp La, hcp Mg and fcc Al.", "Our list of phases has no other structure of this formula, so none was compared."], "structure": {"cell": {"a": 5.558, "b": 16.688, "c": 7.956}, "sites": [["La", "4k", 0, 0, 0.2633], ["La", "8n", 0, 0.3379, 0.2584], ["Mg", "2b", 0.5, 0, 0], ["Mg", "4i", 0, 0.168, 0], ["Mg", "4j", 0, 0.1713, 0.5], ["Al", "2c", 0.5, 0, 0.5]], "relaxed_in": "r²SCAN", "before_relaxation": {"source": "a calculated one from the Alexandria database", "space_group": "Cmmm", "cell": {"a": 5.544, "b": 16.659, "c": 7.901}, "sites": [["La", "4k", 0, 0, 0.2616], ["La", "8n", 0, 0.3378, 0.2574], ["Mg", "2b", 0.5, 0, 0], ["Mg", "4i", 0, 0.1681, 0], ["Mg", "4j", 0, 0.1708, 0.5], ["Al", "2c", 0.5, 0, 0.5]]}}, "values": {"formation_energy_eV_per_atom": -0.173, "energy_above_hull_meV_per_atom": 10, "cohesive_energy_eV_per_atom": 3.15, "band_gap_eV": 0.0, "states_at_fermi_level_per_eV_per_atom": 0.98, "unenhanced_sommerfeld_coefficient_mJ_per_K2_per_mol_of_atoms": 2.3, "density_g_per_cm3": 4.42, "volume_Å3_per_atom": 30.75, "magnetic_order": "none", "dimensions_of_bonding": 3, "is_polar": false, "nearest_neighbours_Å": {"La–Al": 3.32, "La–Mg": 3.38}, "neighbours": {"La1": "2 Al at 3.36 Å, 6 Mg (2 at 3.42, 2 at 3.48 and 2 at 3.50 Å) and 5 La (1 at 3.77 and 4 at 3.88 Å)", "La2": "1 Al at 3.32 Å, 7 Mg at 3.38 to 3.50 Å and 6 La at 3.84 to 4.11 Å", "Mg1": "8 La (4 at 3.40 and 4 at 3.48 Å)", "Mg2": "8 La (4 at 3.46 and 4 at 3.50 Å)", "Mg3": "8 La (6 at 3.38 and 2 at 3.42 Å)", "Al": "8 La (4 at 3.32 and 4 at 3.36 Å) [cube]"}, "shortest_distances_of_other_pairs_Å": {"Mg–Mg": 3.82, "Mg–Al": 3.98}, "lowest_mixture_of_other_formulas": [{"formula": "LaMg2", "space_group": "Fd-3m", "share_of_atoms": 0.5, "formation_energy_eV_per_atom": -0.15, "structure_is_from": "the Materials Project"}, {"formula": "La3Al", "space_group": "P6_3/mmc", "share_of_atoms": 0.333, "formation_energy_eV_per_atom": -0.259, "structure_is_from": "the Materials Project"}, {"formula": "LaMg", "space_group": "Pm-3m", "share_of_atoms": 0.167, "formation_energy_eV_per_atom": -0.125, "structure_is_from": "the Materials Project"}], "energy_above_that_mixture_meV_per_atom": 10}, "notes_on_the_results": {"notes": ["The relaxed crystal is itself among the listed phases, one from Alexandria.", "No lower state came from starting with parallel or opposed spins."]}, "run_times": {"relaxation_and_ground_state": ["The learned potential PET-MAD, first guess at the structure, which DFT may not use (12 atoms): 10 s on 4 vCPUs (AMD EPYC).", "r²SCAN single point, 2 runs (12 atoms): 14 s (120 k-points, light settings) and 36 s (24 k-points, spin-polarised) on 4 vCPUs (AMD EPYC).", "r²SCAN single point, 9 runs: from 13 s to 31 s (both of those: 12 atoms, 120 k-points, spin-polarised, light settings) on 16 vCPUs (AMD EPYC), summing to 2.6 min.", "r²SCAN relaxation (12 atoms, 120 k-points, 5 steps): 15 s on 16 vCPUs (AMD EPYC).", "r²SCAN single point with band energies (12 atoms, 144 k-points, bands at 124 k-points): 19 s on 16 vCPUs (AMD EPYC).", "Together these used 55 vCPU-minutes."]}}